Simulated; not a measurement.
{"material": "amorphous Sb₁₈Se₅₁Te₃₁", "nominal_atomic_percent": {"Sb": 18.0, "Se": 51.0, "Te": 31.0}, "how_its_cells_were_made": "A learned potential (a NEP) cooled 6 melts of about 100 atoms (starting temperature 1200 K) at 0.7 K/ps, under 0.3 GPa, and another, PET-MAD, annealed them. VASP, in r²SCAN+rVV10 without spin, then relaxed each glass's atoms and volume at 0 K. The melts were cooled under a load, which was chosen to bring six trial glasses near their measured densities. So fast a quench leaves more disorder than a real glass has, and the composition may really crystallise or unmix.", "cells": 6, "density": {"method": "The volume that VASP's r²SCAN+rVV10 gave after the learned potential's quench.", "known_error": "It was about 4% under the measured density in 32 chalcogenide glasses and films.", "g_per_cm3": 5.25}, "thermal_conductivity": {"method": "Calculated by the harmonic theory of Allen and Feldman, in r²SCAN+rVV10 without spin, by our plane-wave PAW DFT code. That relaxed each cell's atoms again at its volume, to 0.003 eV/Å, and found its force constants by perturbation theory, at 300 eV and Γ. They were interpolated to 4×4×4 wavevectors, with the long-ranged forces of the Born charges. Those forces are left out in cells 1, 2, 4, 5 and 6, and the levels there are smeared by 0.05 eV. A mode's diffusivity sums its couplings to the others by the heat flux, and we gave that sum's delta function a Gaussian's standard deviation of 0.29 to 0.3 meV, which is four spacings of the lower half of the modes. The modes have Bose–Einstein statistics, and the structure is frozen at every temperature. Anharmonicity, the long free paths of sound waves, any electrons' heat and a film's interfaces are left out.", "known_error": "It usually reads low, and it failed its check on changes. For about 35 chalcogenide glasses and films at room temperature, it gave a median of about 0.75 of the measured value, and 0.6 to 1.15 for eight in ten. Most bulk selenides read about 0.7, as did Ge₂Sb₂Te₅, the best-measured film, while one laboratory's films and two Te-rich glasses mostly read high. It followed the changes among bulk Ge–Ga–Se glasses, but among like tellurides it did worse than assuming none. Other temperatures are unchecked, and many such glasses soften or crystallise below 600 K.", "numerical_tests": "In tests on about ten chalcogenide cells, another k-point moved the value at 300 K by up to 4%, and the recommended 500 eV by about 1% at most. Leaving out the Born charges' forces lowered it by 2 to 6%. VASP's force constants, with our own sum, gave 7% more in one cell. Twice the atoms moved GeSe₂'s by −1 ± 3%.", "cautions": ["Some of these results are doubtful; see the notes after them."], "at_300_k_w_per_m_k": 0.154, "its_standard_error_over_the_cells": 0.004, "by_cell_at_300_k_w_per_m_k": {"1": 0.152, "2": 0.162, "3": 0.161, "4": 0.143, "5": 0.163, "6": 0.143}, "thermal_diffusivity_at_300_k_mm2_per_s": 0.123, "by_temperature_w_per_m_k": {"100 K": 0.143, "150 K": 0.149, "200 K": 0.152, "250 K": 0.153, "300 K": 0.154, "400 K": 0.155, "500 K": 0.155, "600 K": 0.155}, "notes_on_the_results": {"cautions": ["In cells 4 and 5, some interpolated modes away from Γ are imaginary, and are left out.", "Cell 5: Its response to a field was very uneven, or off by over 10% by the program's estimate, so it was run again without the field.", "Cell 6: Its response to a field was very uneven, or off by over 10% by the program's estimate, so it was run again without the field."]}}, "minimum_thermal_conductivity": {"method": "Cahill and Pohl's formula, for comparison, with the speeds of sound from Voigt's averages of VASP's r²SCAN+rVV10 elastic constants. For those a learned potential proposed how the ions follow a strain.", "known_error": "It reads high. For about 35 chalcogenides, the value at 300 K was a median 1.3 times the measured one, and 1.1 to 2.1 for eight in ten. Such cells' Young's moduli average about 14% under the measured ones, so the speeds are probably a little low.", "longitudinal_and_transverse_speeds_km_per_s": [2.19, 1.15], "at_300_k_w_per_m_k": 0.24, "at_high_temperature_w_per_m_k": 0.25}, "thermodynamics": {"method": "Our harmonic sums over the same r²SCAN+rVV10 modes of our DFT code, at constant volume.", "known_error": "They weren't checked against measurements. They leave out anharmonicity, expansion, the glass transition and the configurational entropy.", "heat_capacity_j_per_g_k": {"100 K": 0.195, "150 K": 0.219, "200 K": 0.23, "250 K": 0.235, "300 K": 0.238, "400 K": 0.241, "500 K": 0.242, "600 K": 0.243}, "vibrational_entropy_at_300_k_j_per_k_and_mole_of_atoms": 47.3, "zero_point_energy_mev_per_atom": 20.1}, "vibrations": {"method": "Our sums over the same harmonic r²SCAN+rVV10 modes and Allen–Feldman diffusivities of our DFT code, with the cells pooled. A participation ratio is 1 where all atoms share a mode's energy equally.", "known_error": "They weren't checked against measurements. In four cells of various glasses, VASP's wavenumbers agreed within about 5 cm⁻¹ (root mean square). So small a cell describes the lowest band poorly, and overstates a localised mode's participation ratio.", "columns": ["per cent of the modes", "their mean diffusivity in mm²/s", "per cent of the conductivity at 300 K", "their mean participation ratio at Γ", "per cent of the infrared intensity at Γ, by the Born charges of cell 3"], "by_wavenumber_per_cm": {"0 to 20": [3.6, 0.464, 13.9, 0.43, 0.8], "20 to 40": [11.7, 0.268, 26.1, 0.48, 4.2], "40 to 60": [14.1, 0.187, 21.8, 0.48, 6.0], "60 to 80": [13.7, 0.136, 15.4, 0.45, 7.0], "80 to 100": [11.8, 0.1, 9.7, 0.37, 10.7], "100 to 120": [7.9, 0.064, 4.1, 0.25, 10.1], "120 to 140": [4.1, 0.038, 1.2, 0.12, 7.6], "140 to 160": [5.5, 0.037, 1.6, 0.13, 21.4], "160 to 180": [6.7, 0.039, 2.1, 0.16, 13.0], "180 to 200": [7.9, 0.034, 2.1, 0.16, 9.8], "200 to 220": [8.2, 0.025, 1.6, 0.14, 7.4], "220 to 240": [3.7, 0.009, 0.2, 0.06, 1.4], "240 to 260": [0.9, 0.0, 0.0, 0.02, 0.5], "260 to 280": [0.2, 0.0, 0.0, 0.02, 0.0]}}, "run_times": ["r²SCAN+rVV10 relaxation, perturbation theory and Allen–Feldman sums in our DFT code, 5 runs (100 atoms): 1,044 to 3,040 s each on 16 vCPUs (AMD EPYC).", "r²SCAN+rVV10 relaxation, perturbation theory with a field and Allen–Feldman sums in our DFT code, 3 runs (100 atoms): 1,351 to 3,044 s each on 16 vCPUs (AMD EPYC)."]}